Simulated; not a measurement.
{"formula": "CaTiO3", "space_group": "Pnma", "property": "point defect", "of": {"defect": "N on O's site", "site": ["O", "8d", 0.21, 0.5403, 0.7094]}, "method": {"name": "r²SCAN supercell at one k-point, searched from several starting structures in PBEsol, relaxed in VASP, given its energies by single points in our DFT code, corrected for its size, and set against HSE06's band edges", "program": "VASP 6.6.1 for the supercells' structures, with our DFT code for their energies, our DFT code for the band edges and the permittivity, and pydefect 0.10.1 for the correction", "known_error": "Twenty-four acceptors' levels were 0.26 eV from measured ones on average, and mostly too deep; formation energies were 0.5 eV off for Schottky and Frenkel pairs, nearly all in halides, and a like calculation of neutral oxygen vacancies was 0.8 eV off. All those tests but the oxygen vacancies' had VASP's energies for the supercells, and not our DFT code's. The cells weren't relaxed again in our DFT code, which would usually change the energies only slightly. A capture's relaxation and emission peak are more sensitive to that."}, "notes": ["No charge more positive than +3 was calculated, though it may reach one, so a level may be missing, and the formation energy too high. Only the nearest neighbours are listed, so longer bonds may be left out. In such a compound of Ti, HSE06's gap may be too wide as well as too narrow, and the levels' depths err with it. The edges' error also passes into the formation energies of charged states, and of those with a shallow or localised carrier.", "The remaining notes are on the crystal's structure and ground state.", "The gap in r²SCAN is typically 20 to 30% too narrow, by our tests."], "caution": "Some of these results are doubtful; see the notes after them.", "structure": {"cell": {"a": 5.451, "b": 7.624, "c": 5.362}, "sites": [["Ca", "4c", 0.042, 0.25, 0.4913], ["Ti", "4a", 0, 0, 0], ["O", "4c", 0.481, 0.25, 0.5768], ["O", "8d", 0.21, 0.5403, 0.7094]], "relaxed_in": "r²SCAN", "starting_structure": "a measured one from the Crystallography Open Database"}, "values": {"host_band_gap_eV": 3.92, "stable_charges": [3, -1], "further_charges_may_be_stable": true, "transition_levels": [{"charges": "+3/-1", "above_valence_band_eV": 1.9, "below_conduction_band_eV": 2.03}], "formation_energy_with_fermi_level_at_valence_band_top_eV": {"+3": null, "+2": null, "+1": null, "0": 2.47, "-1": 4.12}, "formation_energy_with_fermi_level_in_mid_gap_eV": null, "growth_for_these_energies": {"favours_the_defect": "most", "chemical_potentials_from_elements_at_0_K_eV": {"N": -1.03, "O": -3.96}, "in_equilibrium_with": ["N₂ gas at 1000 K and 1 bar", "solid TiN from the Materials Project", "solid Ca₂TiO₄ (structure by analogy)"]}, "capture_of_a_carrier": {"charge_before": 0, "captures": "electron", "zero_phonon_line_eV": 2.27, "relaxation_energy_eV": null, "mean_phonon_energy_meV": null, "huang_rhys_factor": null, "classical_barrier_to_nonradiative_capture_eV": null, "emission_peak_if_radiative_eV": null, "emission_width_at_300_K_eV": null}}, "ground_state": {"method": "r²SCAN", "program": "our DFT code", "energy_above_hull_meV_per_atom": 0, "magnetic_order": "none"}, "notes_on_the_results": {"notes": ["By its imaginary polar vibration the perfect crystal would distort at 0 K, and these numbers are for the undistorted form.", "Charges from +3 to −1 were calculated, in a supercell of 80 atoms whose images lie 10.7 Å apart. There, at one mean-value k-point, away from Γ, VASP relaxed 15 defect structures with PBEsol, and then, with r²SCAN, the best at each charge that the defect held. A relaxation stops, often at its first step in the second functional, once it is predicted to gain under 4 meV more in the first or 8 meV in the second, and that gain is counted. One that runs out of steps may have up to 50 meV left. The size correction (after Kumagai and Oba) uses a static permittivity taken as over 200. In our DFT code's perturbation theory with r²SCAN a polar vibration is imaginary, at 34i cm⁻¹, so the crystal has no static permittivity of its own, and that vibration is taken as real and very soft. Of two sites it is on the one that is lowest at a charge of −1, by 0.06 eV in PBEsol. Its other charges were started only there, and on another site its levels may differ.", "Aligned by the mean electrostatic potential, HSE06's valence-band top lies 0.67 eV below r²SCAN's, and its conduction-band bottom 0.44 eV above r²SCAN's, whose gap is 2.81 eV with the supercell's settings. Unless it is said below, a deep level stays put while those edges move, so its depth changes by that edge's shift.", "The formation energies and levels are from single points in our DFT code with r²SCAN, at the same k-point, on the structures that VASP relaxed: the perfect cell's and the defect's at charges of +3, +2, +1, 0 and −1. The elements' energies are our DFT code's too, as the chemical potentials are. The structures, the spins, the orbitals that decide which states count and the relaxation that follows a capture are VASP's. So are r²SCAN's own gap and band edges above.", "The level (+3/−1) takes more than one electron at once, but a charge between may be stable, so a negative U isn't shown.", "At a charge of −1, it has 2 Ti at 1.87 Å and 1 Ca at 2.41 Å, where O had 2 Ti at 1.96 Å and 1 Ca at 2.37 Å. At a charge of +3, it has 2 O at 1.45 Å and 2 Ti at 2.13 Å, where O had 2 Ti at 1.96 Å and 1 Ca at 2.37 Å (of which 1 Ca is now 3.08 Å away), and lies 0.6 Å off the site, and 2 O atoms have moved 0.9 to 1.0 Å towards the defect's site.", "At a charge of 0 the defect can capture an electron from the conduction-band bottom, which frees 2.27 eV. The energy that the atoms then give to phonons is too sensitive to the small forces that were left on the initial structure, so it isn't given, and nor is what follows from it. Any error in HSE06's gap passes into these energies. This capture is at the level (0/−1), 1.65 eV above the valence-band top and 2.27 eV below the conduction-band bottom. That isn't among the levels above, since the state at a charge of 0 misses being stable by 0.24 eV where it comes nearest. In that state, with one unpaired electron and 62% of the atoms' spin on one N, it has 2 Ti at 2.00 Å and 1 Ca at 2.48 Å, where O had 2 Ti at 1.96 Å and 1 Ca at 2.37 Å.", "N₂ and O₂ are taken as no richer than at 1000 K and 1 bar, and all else is at 0 K. With the Fermi level near enough to the valence-band top its energy is below zero, so it would form until it had pushed the Fermi level back.", "With two or more holes, this defect may have a lower structure than the search found, since the atoms around it can then bond or move in more ways than were tried. So the values that this is likeliest to change aren't given, and the others are for the structures that were found."]}, "run_times": {"this_property": ["Our DFT code, r²SCAN single point, 7 runs: from 8 s (20 atoms, 36 k-points) to 87 s (80 atoms, 1 k-point) on 4 vCPUs, summing to 5.0 min.", "Our DFT code, HSE06 single point with band energies (20 atoms, 54 k-points, bands at 3 k-points): 67 s on 16 vCPUs (AMD EPYC).", "Our DFT code, r²SCAN single point with band energies (20 atoms, 96 k-points, bands at 4 k-points): 17 s on 4 vCPUs (AMD EPYC).", "Our DFT code, r²SCAN DFPT Γ-point phonons, permittivity and Born charges with their ground state (20 atoms, 72 k-points, further k-points of its own for the field's response): 75 s on 16 vCPUs (AMD EPYC).", "Our DFT code, r²SCAN DFPT Γ-point phonons with their ground state (20 atoms, 280 k-points): 2.1 min on 16 vCPUs (AMD EPYC).", "pydefect, finite-size charge corrections, 18 runs: 2 s each on 4 vCPUs, summing to 36 s.", "Its runs, timed or not, include those on the perfect crystal, and any on an element, but not those behind its hull of competing phases."]}}